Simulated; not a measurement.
{"formula": "Co2NbGa", "space_group": "Fm-3m", "property": "phonon spectrum", "method": {"name": "harmonic phonons by finite displacements in r²SCAN", "program": "The DFT code for the forces and phonopy 4.13 for the interpolation, with our own scripts for the force constants and sums", "known_error": "In our tests on crystals that r²SCAN makes magnetic metals, the highest optical frequency at Γ, without any longitudinal shift, was typically 4% from the measured one and at worst 19% (12 crystals), but it gave a stable ferromagnet (hcp Co) a large imaginary mode in two programs."}, "notes": ["The force constants are from frozen waves at 6 distinct wavevectors, on a superlattice that is at least 11 Å across.", "The electrons are smeared by 0.15 eV, which weakens any anomaly that comes from the Fermi surface.", "The sums over the modes are given whether or not the crystal survives to each temperature, and leave out anharmonicity, thermal expansion, the electrons' part and the spins' part.", "The k-points can move a metal's low modes far: in our tests a denser mesh raised one by half in one metal, and made a large imaginary one real in another.", "The spectrum is that of this magnetic state, and weak moments that the real metal lacks could hide an instability.", "An instability that the Fermi surface causes between the calculated wavevectors could be missed, as could a weak one to a uniform strain.", "The Debye temperature is that of a Debye spectrum with the same mean frequency, and can lie far from the usual one, which rests on the sound waves.", "The dispersion's lines are in the reciprocal axes of the conventional cell, and run from Γ up to the wave that doubles the primitive cell. A point with * is interpolated, which is least sure for the lowest branches, and can make a real mode imaginary.", "The remaining notes are on the crystal's structure and ground state.", "r²SCAN can give a metal moments that are too large, or that the real one lacks, and can choose the wrong order."], "structure": {"cell": {"a": 5.924}, "sites": [["Co", "8c", 0.25, 0.25, 0.25], ["Nb", "4a", 0, 0, 0], ["Ga", "4b", 0.5, 0.5, 0.5]], "relaxed_in": "r²SCAN", "starting_structure": "a measured one from the Crystallography Open Database"}, "values": {"has_imaginary_modes": false, "highest_frequency_cm-1": 273, "optical_frequencies_at_gamma_cm-1": [210, 210, 210, 220, 220, 220, 224, 224, 224], "frequencies_at_zone_boundary_cm-1": {"L": [132, 132, 148, 148, 189, 189, 230, 230, 236, 236, 236, 238], "X": [140, 140, 150, 164, 164, 194, 194, 201, 234, 257, 262, 262]}, "dispersion_cm-1": {"(ζ, 0, 0)": {"ζ = 0": [0, 0, 0, 210, 210, 210, 219, 219, 219, 224, 224, 224], "ζ = 1/4*": [53, 53, 80, 194, 194, 203, 220, 220, 222, 235, 235, 237], "ζ = 1/2": [102, 102, 147, 169, 169, 185, 215, 217, 217, 248, 248, 266], "ζ = 3/4*": [142, 142, 149, 149, 161, 201, 206, 206, 206, 258, 258, 272], "ζ = 1": [140, 140, 150, 164, 164, 194, 194, 201, 234, 257, 262, 262]}, "(ζ, ζ, 0)": {"ζ = 0": [0, 0, 0, 210, 210, 210, 219, 219, 219, 224, 224, 224], "ζ = 1/4*": [58, 75, 119, 179, 188, 205, 218, 219, 230, 234, 239, 239], "ζ = 1/2": [98, 133, 147, 176, 190, 205, 206, 209, 220, 243, 249, 252], "ζ = 3/4*": [129, 151, 152, 171, 172, 180, 197, 201, 239, 255, 255, 259], "ζ = 1": [140, 140, 150, 164, 164, 194, 194, 201, 234, 257, 262, 262]}, "(ζ, ζ, ζ)": {"ζ = 0": [0, 0, 0, 210, 210, 210, 219, 219, 219, 224, 224, 224], "ζ = 1/8*": [41, 41, 76, 194, 203, 203, 222, 222, 227, 227, 227, 234], "ζ = 1/4*": [77, 77, 145, 178, 187, 187, 227, 227, 228, 231, 231, 246], "ζ = 3/8*": [109, 109, 167, 167, 174, 202, 212, 230, 230, 234, 234, 250], "ζ = 1/2": [132, 132, 148, 148, 189, 189, 230, 230, 236, 236, 236, 238]}}, "density_of_states": {"bin_width_cm-1": 20, "percent_of_modes": [0, 0, 0, 1, 2, 3, 7, 13, 11, 12, 16, 12, 18, 4]}, "mean_frequency_cm-1": 194, "mean_frequency_by_element_cm-1": {"Co": 196, "Nb": 198, "Ga": 184}, "debye_temperature_of_the_mean_frequency_K": 371, "widest_gap_cm-1": 0, "zero_point_energy_meV_per_atom": 36.0, "vibrational_free_energy_meV_per_atom": {"50 K": 36, "100 K": 34, "200 K": 20, "298 K": -5, "600 K": -123, "1000 K": -339}, "vibrational_entropy_J_per_K_mol_atoms": {"50 K": 1.3, "100 K": 7.2, "200 K": 19.6, "298 K": 28.5, "600 K": 45.3, "1000 K": 57.8}, "isochoric_heat_capacity_J_per_K_mol_atoms": {"50 K": 4.0, "100 K": 13.7, "200 K": 21.1, "298 K": 23.1, "600 K": 24.5, "1000 K": 24.8}, "isochoric_specific_heat_at_298_K_J_per_g_K": 0.33, "mean_on_site_force_constant_N_per_m": {"Co": 140, "Nb": 230, "Ga": 149}, "rms_displacement_along_one_axis_at_298_K_Å": {"Co": 0.067, "Nb": 0.056, "Ga": 0.065}, "rms_displacement_along_one_axis_at_0_K_Å": {"Co": 0.04, "Nb": 0.032, "Ga": 0.038}}, "ground_state": {"method": "r²SCAN", "program": "dft", "energy_above_hull_meV_per_atom": 0, "magnetic_order": "ferromagnetic"}, "notes_on_the_results": {"notes": ["The zone's boundary is listed only where a wave doubles the cell. The softest mode there has 55% of its kinetic energy on Co and 45% on Nb, and moves the atoms mostly across the wavevector.", "The spectrum has no gap wider than 6 cm⁻¹.", "The forces are those of its calculated ferromagnetic order at 0 K."]}, "run_times": {"this_property": ["r²SCAN single point (4 atoms, 3,456 k-points, spin-polarised): 18 s on 4 vCPUs (AMD EPYC).", "r²SCAN single point, 11 runs (spin-polarised): from 49 s (4 atoms, 3,456 k-points) to 4.4 min (16 atoms, 864 k-points) on 16 vCPUs (AMD EPYC), summing to 27 min.", "phonopy, phonon spectrum and thermal properties from given force constants (4 atoms): 2 s on 4 vCPUs (AMD EPYC).", "phonopy, phonon density of states from given force constants (4 atoms): 2 s on 4 vCPUs (AMD EPYC).", "phonopy, phonon dispersion from given force constants (4 atoms): 2 s on 4 vCPUs (AMD EPYC).", "Together these used 7.2 vCPU-hours."]}}